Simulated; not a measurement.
{"formula": "MgIn2Sn", "space_group": "P4/mmm", "property": "Bader charges", "method": {"name": "r²SCAN, with Bader's analysis of the density", "program": "our DFT code", "known_error": "In our tests on over 100 crystals, our DFT code's and VASP's mean charges of an element differed by 0.01 e in the median, and by about 0.3 e at most, in perchlorates, where our DFT code's match a calculation with all the electrons."}, "notes": ["A Bader charge is not an oxidation state: in a salt it's usually smaller, and in an alloy it also counts how the atoms share the space.", "Our own script averages the atoms' charges, and gives any maximum of the density on a bond between two like atoms of a non-metal or metalloid to those atoms.", "Electrons between the atoms, as in an electride, count as an atom's unless the density has a maximum there.", "The values leave out spin–orbit coupling.", "The remaining notes are on the crystal's structure and ground state.", "r²SCAN puts grey tin, the reference for Sn, about 0.1 eV per atom too far below white tin, the metal (against the real difference in Mehl et al., arXiv:2010.07168). So a metal's formation energy can be about 0.1 eV too high for each Sn atom, as our fit to measured intermetallics also finds, with a wide scatter. That changes its energy above the hull only where elemental Sn is a competing phase."], "values": {"mean_charges_e": {"Mg": 1.45, "In": -0.29, "Sn": -0.88}, "mean_basin_volumes_Å3": {"Mg": 8.4, "In": 28.0, "Sn": 34.5}}, "structure": {"cell": {"a": 4.48, "c": 4.926}, "sites": [["Mg", "1a", 0, 0, 0], ["In", "2e", 0, 0.5, 0.5], ["Sn", "1c", 0.5, 0.5, 0]], "relaxed_in": "r²SCAN", "starting_structure": "a calculated one from the Alexandria database"}, "ground_state": {"method": "r²SCAN", "program": "our DFT code", "energy_above_hull_meV_per_atom": 88, "magnetic_order": "none"}, "run_times": {"this_property": ["Our DFT code, r²SCAN single point with Bader charges (4 atoms, 2,000 k-points): 13 s on 4 vCPUs (AMD EPYC)."]}}